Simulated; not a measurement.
{"formula": "SrGeO3", "space_group": "Pm-3m", "property": "surface energy and band edges", "of": {"face": "(1 1 0)", "termination": "half a plane of O, with SrGeO at 1.34 Å beneath it as cut"}, "method": {"name": "r²SCAN on a slab, with HSE06 for the band edges that are marked so", "program": "dft", "known_error": "In our tests on ten faces, ionisation energies were on average 0.4 eV off in HSE06 and 0.8 in r²SCAN, and up to 1.1 and 1.7 too low (MgO), and seven faces' affinities 0.3 and 0.4 eV off on average, and up to 0.9 and 1.2; the surface energy is untested."}, "notes": ["The band edges are the crystal's own, and leave out the face's states in the gap.", "The cut leaves half of one plane on each side, and a face that ends in a whole plane can have very different values.", "The cut breaks 29.3 Sr–O (2.69 Å) and 9.8 Ge–O (1.90 Å) bonds per nm², for the two new faces together.", "The slab is bare and stoichiometric. A learned potential (PET-OMat) chose its cut and starting positions, from which r²SCAN relaxed it, with its middle held. A reconstruction may have been missed.", "The remaining notes are on the crystal's structure and ground state.", "The measured crystal that matches it was made under high pressure, and may be only metastable at normal pressure.", "A real form can lie above another if it is made at high pressure or temperature. DFT can also misrank two forms, as r²SCAN puts rutile above anatase, and hcp Co above bcc."], "caution": "The crystal's structure or ground state is in some doubt; see the notes after the results.", "values": {"surface_energy_J_per_m2": 1.29, "ionisation_energy_eV": 7.3, "electron_affinity_eV": 6.35, "ionisation_energy_hse06_eV": 8.13, "electron_affinity_hse06_eV": 6.12, "gap_at_face_eV": 0.72, "filled_surface_states_above_valence_top_eV": 0.23, "tensile_surface_stress_averaged_over_directions_N_per_m": -3.2, "outer_atoms_move_out_from_slab_middle_A": {"O": -0.06}}, "structure": {"cell": {"a": 3.803}, "sites": [["Sr", "1a", 0, 0, 0], ["Ge", "1b", 0.5, 0.5, 0.5], ["O", "3c", 0, 0.5, 0.5]], "relaxed_in": "r²SCAN", "starting_structure": "a measured one from the Crystallography Open Database", "slab": {"atoms": 80, "thickness_A": 21.5, "surface_cell": {"a": 5.38, "b": 7.61, "gamma": 90.0}}}, "ground_state": {"method": "r²SCAN", "program": "dft", "energy_above_hull_meV_per_atom": 84, "magnetic_order": "none"}, "notes_on_the_results": {"notes": ["The remaining notes are on the crystal's structure and ground state.", "The crystal lies 84 meV per atom above another structure of this formula, a measured one (COD 1530475) in space group P-1.", "At its size, the gap in r²SCAN is typically 20 to 40% too narrow, by our tests, and can be under half the real one."]}, "run_times": {"this_property": ["The learned potential PET-OMat, first guess at the structure, which DFT may not use (5 atoms): 12 s on 4 vCPUs (AMD EPYC).", "The learned potential PET-OMat, screening and relaxations of candidate slabs, 3 runs (at most 128 atoms): from 52 s (1 face) to 4.0 min (7 faces) on 16 vCPUs, summing to 6.2 min.", "r²SCAN relaxation in a fixed cell, 9 runs (cell with vacuum): from 10 s (20 atoms, 36 k-points, 5 steps) to 1.7 min (80 atoms, 15 k-points, 9 steps) on 16 vCPUs (AMD EPYC), summing to 6.7 min.", "r²SCAN single point, 10 runs: from 7 s (5 atoms, 576 k-points) to 70 s (35 atoms, 30 k-points, cell with vacuum) on 4 vCPUs, summing to 4.4 min.", "r²SCAN single point, 9 runs (cell with vacuum): from 12 s (20 atoms, 225 k-points) to 77 s (80 atoms, 24 k-points) on 16 vCPUs (AMD EPYC), summing to 6.0 min.", "r²SCAN single point with band energies, 4 runs (cell with vacuum): from 31 s (30 atoms, 225 k-points, bands at 23 k-points) to 3.0 min (80 atoms, 24 k-points, bands at 22 k-points) on 16 vCPUs (AMD EPYC), summing to 7.4 min.", "r²SCAN single point with band energies, 2 runs (5 atoms, bands at 1 k-point): 5 s (256 k-points) and 5 s (500 k-points) on 4 vCPUs (AMD EPYC).", "HSE06 single point (5 atoms, 256 k-points): 5 s on 16 vCPUs (AMD EPYC).", "HSE06 single point, 4 runs (cell with vacuum): from 81 s (20 atoms, 36 k-points) to 27 min (60 atoms, 9 k-points) on 16 vCPUs (AMD EPYC), summing to 40 min.", "Together these used 18 vCPU-hours.", "These runs were for 4 cuts of its faces together."]}}